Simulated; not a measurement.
{"formula": "Sr2Se3", "space_group": "C2/c", "property": "electronic permittivity and Born charges", "method": {"name": "HSE06 perturbation theory, with the ions held, on the structure from r²SCAN+rVV10", "program": "dft", "known_error": "In our tests of HSE06 on 19 crystals without moments, the electronic permittivity was typically 2% from the measured one, and at worst 35% too low."}, "notes": ["The indices and the reflectance, at normal incidence, hold well below the gap and above the vibrations, and the polarisability is by Clausius and Mossotti's relation. A single permittivity is a mean over directions, and the single index and the reflectance follow from the mean electronic permittivity. The principal indices are listed lowest first, and the birefringence is their spread.", "Tensors have x along a and y in the plane of a and b, and a Born tensor is that of the atom at its site's listed position, with a row for each direction of the field. An element's sites are numbered in the structure's order.", "The structure's stability wasn't tested in HSE06.", "The remaining notes are on the crystal's structure and ground state.", "The gap in r²SCAN+rVV10 is typically 20 to 30% too narrow, by our tests."], "caution": "Some of these results are doubtful; see the notes after them.", "structure": {"cell": {"a": 9.913, "b": 8.059, "c": 8.436, "beta": 123.27}, "sites": [["Sr", "8f", 0.1637, 0.2158, 0.1573], ["Se", "4e", 0, 0.9304, 0.25], ["Se", "8f", 0.1321, 0.4668, 0.4019]], "relaxed_in": "r²SCAN+rVV10", "starting_structure": "a calculated one from the Open Quantum Materials Database"}, "values": {"electronic_permittivity": 6.65, "refractive_index": 2.58, "principal_refractive_indices": [2.214, 2.239, 3.171], "birefringence": 0.957, "reflectance_below_the_gap": 0.195, "electronic_polarisability_Å3_per_formula_unit": 22.0, "electronic_permittivity_tensor": [[6.65, 0, 2.44], [0, 5.01, 0], [2.44, 0, 8.31]], "born_charges_e": [{"site": "Sr", "mean": 2.52, "tensor": [[2.47, -0.13, -0.18], [-0.08, 2.64, 0.07], [-0.25, -0.15, 2.46]]}, {"site": "Se1", "mean": -2.91, "tensor": [[-3.15, 0, -0.87], [0, -2.17, 0], [-1.27, 0, -3.4]]}, {"site": "Se2", "mean": -1.07, "tensor": [[-0.9, 0.48, 0.62], [0.09, -1.55, 0.16], [0.89, 0.58, -0.76]]}]}, "ground_state": {"method": "r²SCAN+rVV10", "program": "dft", "energy_above_hull_meV_per_atom": 79, "magnetic_order": "none"}, "notes_on_the_results": {"notes": ["Those differ slightly, which adds to the error of any difference between the runs, and can by itself fail a check.", "The field's first k-mesh was too coarse, so HSE06's response is from a finer one."]}, "run_times": {"this_property": ["HSE06 single point (10 atoms, 18 k-points): 15 s on 16 vCPUs (Intel Xeon).", "HSE06 DFPT permittivity and Born charges with their ground state (10 atoms, 18 k-points): 8.8 min on 16 vCPUs (Intel Xeon).", "r²SCAN DFPT permittivity and Born charges with their ground state (10 atoms, 18 k-points): 62 s on 16 vCPUs (Intel Xeon).", "r²SCAN DFPT permittivity and Born charges with their ground state (10 atoms, 60 k-points, further k-points of its own for the field's response): 83 s on 16 vCPUs (Intel Xeon).", "HSE06 DFPT permittivity and Born charges with their ground state (10 atoms, 64 k-points, further k-points of its own for the field's response): 5.3 min on 32 vCPUs (Intel Xeon).", "Together these used 5.9 vCPU-hours."]}}